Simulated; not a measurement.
{"formula": "MgPt2Au", "space_group": "I4/mmm", "property": "orbital make-up of the electronic states", "method": {"name": "r²SCAN, with Löwdin's projections of the states", "program": "our DFT code", "known_error": "In our tests on 61 crystals, our DFT code and VASP agreed within 0.05 eV on a centre and 1 point on a share nine times in ten, but another choice of orbitals often changes a share by 10 to 60% of itself, and typically moves a centre by 0.1 eV, or by 0.3 for an early metal's d and 0.7 for a metal's p."}, "notes": ["Our DFT code projects the states on free atoms' orbitals, made orthogonal by Löwdin's method, and our own script averages over energy, so counts and shares are approximate.", "A shell's centre is the mean energy of the middle 80% of its filled states, over all its element's atoms, and its marks are the means around their 10% and 90% points. Its count includes its share of the bonds, so a formally empty shell has one too.", "Energies are from the Fermi level, and states are counted down to −12 eV. A shell may have gaps between its marks, so its centre is a mean and needn't be a level. Weight in a distant band can pull a mark far out, and the centre too.", "Densities of states are of both spins, and are converged to about 5%, except beside narrow peaks and in dips. Those at the Fermi level are averaged over about 0.1 eV, so beside a steep edge they take in its tail.", "These states are calculated without spin–orbit coupling, which would split Au 5d and Pt 5d."], "caution": "Some of these results are doubtful; see the notes after them.", "values": {"filled_shells": {"Pt 5d": {"electrons_per_atom": 9.2, "centre_eV": -2.71, "lower_mark_eV": -5.4, "upper_mark_eV": -0.8}, "Au 5d": {"electrons_per_atom": 9.7, "centre_eV": -4.5, "lower_mark_eV": -5.8, "upper_mark_eV": -1.7}}, "states_at_the_fermi_level_per_eV_per_atom": 0.39, "mean_states_per_eV_per_atom_in_ranges_from_the_fermi_level": {"−1.5 to 0 eV": 1.08, "−0.3 to 0 eV": 0.48, "0 to 0.3 eV": 0.35, "0 to 1.5 eV": 0.27}, "shares_at_the_fermi_level_percent": {"Pt 5d": 50, "Au 5d": 9, "the rest": 41}, "states_at_the_fermi_level_per_eV_per_atom_of_its_element": {"Pt 5d": 0.39, "Au 5d": 0.14}}, "structure": {"cell": {"a": 3.993, "c": 8.006}, "sites": [["Mg", "2a", 0, 0, 0], ["Pt", "4d", 0, 0.5, 0.25], ["Au", "2b", 0, 0, 0.5]], "relaxed_in": "r²SCAN", "starting_structure": "a calculated one from the Alexandria database"}, "ground_state": {"method": "r²SCAN", "program": "our DFT code", "energy_above_hull_meV_per_atom": 77, "magnetic_order": "none"}, "notes_on_the_results": {"notes": ["Within 1.5 eV of the Fermi level the density of states, per eV and atom and averaged over about 0.1 eV, is highest (1.41) at the lower end of that range. Within 1.5 eV of the Fermi level it is lowest (0.21) at +1.40 eV.", "The rest of the states lies in shells that aren't named, such as most elements' outer s, or in no orbital, as between the atoms. At the Fermi level it is so large that the named shells are a poor description. Most metals' empty p shells aren't projected on, so their neighbours' counts and shares take in part of that weight."]}, "run_times": {"this_property": ["Our DFT code, r²SCAN single point with density of states (4 atoms, 10×10×10 k-mesh, 18×18×18 k-mesh for the density of states): 38 s on 4 vCPUs (Intel Xeon)."]}}